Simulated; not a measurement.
{"formula": "C4H7N3O2S", "space_group": "P2/c", "property": "band gap", "method": {"name": "HSE06, without phonons or spin–orbit coupling, but for the values that name the coupling", "program": "dft", "known_error": "In our tests on crystals of molecules or rare-gas atoms, HSE06's gap was 2 to 4.6 eV narrower than our G₀W₀'s and 3.8 narrower than one measured band gap, though 0.3 above one edge of absorption."}, "structure": {"cell": {"a": 11.351, "b": 3.812, "c": 14.647, "beta": 98.25}, "sites": [["C", "4g", 0.1471, 0.0617, 0.4291], ["C", "4g", 0.2483, 0.0837, 0.3852], ["C", "4g", 0.2515, 0.3702, 0.5615], ["C", "4g", 0.3514, 0.2482, 0.4289], ["H", "4g", 0.0333, 0.3633, 0.8058], ["H", "4g", 0.0662, 0.3286, 0.2293], ["H", "4g", 0.0801, 0.1821, 0.5495], ["H", "4g", 0.2475, 0.0341, 0.8179], ["H", "4g", 0.4235, 0.5053, 0.5492], ["H", "4g", 0.4279, 0.2763, 0.7256], ["H", "4g", 0.4782, 0.0355, 0.3035], ["O", "4g", 0.0496, 0.0816, 0.8968], ["O", "4g", 0.4474, 0.2885, 0.3961], ["N", "2e", 0, 0.4769, 0.25], ["N", "2f", 0.5, 0.8796, 0.25], ["N", "4g", 0.1536, 0.2142, 0.5163], ["N", "4g", 0.3476, 0.3801, 0.5172], ["S", "4g", 0.2555, 0.453, 0.1675]], "relaxed_in": "r²SCAN+rVV10", "starting_structure": "a measured one from the Crystallography Open Database"}, "values": {"band_gap_eV": 4.19, "gap_type": "direct", "valence_top_at": "Γ", "conduction_bottom_at": "Γ", "least_direct_gap_eV": 4.19, "band_gap_with_spin_orbit_eV": 4.19}, "ground_state": {"method": "r²SCAN+rVV10", "program": "dft", "energy_above_hull_meV_per_atom": 61, "band_gap_eV": 3.43, "magnetic_order": "none"}, "notes_on_the_results": {"notes": ["Spin–orbit coupling doesn't change the gap in r²SCAN on this structure, and so is taken not to change HSE06's."]}, "run_times": {"this_property": ["HSE06 single point with band energies (68 atoms, 15 k-points, bands at 7 k-points): 64 s on 16 vCPUs (Intel Xeon).", "r²SCAN single point, 2 runs (68 atoms): 14 s (18 k-points) and 23 s (72 k-points) on 16 vCPUs (Intel Xeon).", "r²SCAN single point with band energies, 2 runs (68 atoms, 18 k-points): 16 s (bands at 5 k-points) and 26 s (bands at 48 k-points) on 16 vCPUs (Intel Xeon).", "r²SCAN+SOC single point with band energies (68 atoms, 18 k-points, with a search for the band edges over many further k-points): 13 s on 16 vCPUs (AMD EPYC).", "Together these used 42 vCPU-minutes.", "Of these, the runs added for a study of the band edges with spin–orbit coupling (methods run: r²SCAN, r²SCAN+SOC) used 25 vCPU-minutes.", "A calculation may also rest on runs that weren't added for it."]}}